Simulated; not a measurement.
{"formula": "Ba2SrPbS4", "space_group": "Imma", "property": "electric field gradients and quadrupole couplings", "method": {"name": "r²SCAN+rVV10", "program": "dft", "known_error": "In our tests on 74 crystals, 83 quadrupole couplings of various elements lay typically 10% from the measured ones, and within 25% four times in five, though small ones can be far off."}, "notes": ["The gradients are for atoms at rest. Vzz is the tensor's principal value of largest size. A coupling is the size of eQVzz/h, for the isotope's tabulated quadrupole moment Q (Stone, IAEA, INDC(NDS)-0833, 2021). A site's number counts its element's sites in the structure's order.", "Spin–orbit coupling is left out, which can move the gradients at and beside Pb. In our tests it moved some heavy elements' by next to nothing, and Bi's in Bi₂Se₃ by over half.", "We haven't compared a gradient at Pb with measurement, so the known error doesn't cover it.", "The remaining notes are on the crystal's structure and ground state.", "The gap in r²SCAN+rVV10 is typically 20 to 30% too narrow, by our tests."], "caution": "Some of these results are doubtful; see the notes after them.", "structure": {"cell": {"a": 8.735, "b": 8.765, "c": 12.369}, "sites": [["Ba", "4a", 0, 0, 0], ["Ba", "4c", 0.25, 0.25, 0.25], ["Sr", "4d", 0.25, 0.25, 0.75], ["Pb", "4b", 0, 0, 0.5], ["S", "8h", 0, 0.0098, 0.7459], ["S", "8i", 0.2422, 0.25, 0.505]], "relaxed_in": "r²SCAN+rVV10", "starting_structure": "a calculated one from the Alexandria database"}, "values": {"sites": {"Ba1": {"Vzz_1e21_V_per_m2": 2.34, "asymmetry": 0.21, "isotope": "137Ba", "quadrupole_coupling_size_MHz": 13.4, "highest_NQR_line_MHz": 6.74}, "Ba2": {"Vzz_1e21_V_per_m2": 2.55, "asymmetry": 0.24, "isotope": "137Ba", "quadrupole_coupling_size_MHz": 14.5, "highest_NQR_line_MHz": 7.34}, "Sr": {"Vzz_1e21_V_per_m2": -1.11, "asymmetry": 0.11, "isotope": "87Sr", "quadrupole_coupling_size_MHz": 8.22, "highest_NQR_line_MHz": 1.37}, "Pb": {"Vzz_1e21_V_per_m2": 0.83, "asymmetry": 0.94}, "S1": {"Vzz_1e21_V_per_m2": 2.96, "asymmetry": 0.03, "Vzz_axis": "along c (along its bonds to Ba and Pb)", "isotope": "33S", "quadrupole_coupling_size_MHz": 4.98, "highest_NQR_line_MHz": 2.49}, "S2": {"Vzz_1e21_V_per_m2": -2.96, "asymmetry": 0.01, "Vzz_axis": "along c (along its bonds to Ba and Sr)", "isotope": "33S", "quadrupole_coupling_size_MHz": 4.96, "highest_NQR_line_MHz": 2.48}}}, "ground_state": {"method": "r²SCAN+rVV10", "program": "dft", "energy_above_hull_meV_per_atom": 18, "magnetic_order": "none"}, "notes_on_the_results": {"notes": ["By Löwdin's projections, S1's p orbital along the axis of Vzz holds 1.55 electrons, and the two across it 1.64 each on average; S2's p orbital along the axis of Vzz holds 1.66 electrons, and the two across it 1.57 each on average. These counts move charge from anions to cations, so they compare only between sites with like neighbours, and to about 0.03 electron. In our tests an imbalance of under 0.2 electron followed the gradient poorly.", "Where the asymmetry is near 1, Vzz's sign and axis say little."]}, "run_times": {"this_property": ["r²SCAN+rVV10 single point with electric field gradients (16 atoms, 72 k-points): 15 s on 4 vCPUs (AMD EPYC).", "r²SCAN+rVV10 single point (16 atoms, 72 k-points): 18 s on 4 vCPUs (AMD EPYC).", "Together these used 2.2 vCPU-minutes."]}}